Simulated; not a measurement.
{"formula": "ZnAl10O16", "space_group": "R3m", "property": "point defect", "of": {"defect": "Si on Al's site", "site": ["Al", "3a", 0, 0, 0.3118]}, "method": {"name": "DD-RSH-CAM supercell at one k-point, with the atoms held where r²SCAN left them after a search in PBEsol, and corrected for its size", "program": "VASP 6.6.1, with our DFT code for the band gap and the permittivities, and pydefect 0.10.1 for the correction", "known_error": "Seventeen donors' levels were 0.19 eV from measured ones on average, but the six deeper than 0.1 eV were 0.4 off and the worst 1.7."}, "notes": ["But for a few atoms, the crystal's cell is nearly 2 copies of a smaller one. The smaller cell's bands and phonon branches are folded into this one's zone, so a gap may be direct, or a state or mode lie at Γ, only by that folding.", "Only the nearest neighbours are listed, so longer bonds may be left out.", "In our tests on nine oxides of Zn, Cd or main-group metals, DD-RSH-CAM's gap was always wider than the measured one, by 0.7 eV on average. So this gap may be too wide, and levels may lie nearer one edge or both than is given.", "The remaining notes are on the crystal's structure and ground state.", "The gap in r²SCAN is typically 20 to 30% too narrow, by our tests."], "values": {"host_band_gap_eV": 8.5, "stable_charges": [1, 0], "further_charges_may_be_stable": true, "transition_levels": [{"charges": "+1/0", "above_valence_band_eV": 8.14, "below_conduction_band_eV": 0.36}]}, "structure": {"cell": {"a": 5.656, "c": 27.116}, "sites": [["Zn", "3a", 0, 0, 0.0002], ["Al", "3a", 0, 0, 0.1185], ["Al", "3a", 0, 0, 0.3118], ["Al", "3a", 0, 0, 0.5001], ["Al", "3a", 0, 0, 0.6213], ["Al", "9b", 0.1615, 0.8385, 0.8895], ["Al", "9b", 0.1686, 0.8314, 0.3968], ["O", "3a", 0, 0, 0.1874], ["O", "3a", 0, 0, 0.4344], ["O", "3a", 0, 0, 0.6878], ["O", "3a", 0, 0, 0.9273], ["O", "9b", 0.1542, 0.8458, 0.2676], ["O", "9b", 0.165, 0.835, 0.7629], ["O", "9b", 0.166, 0.834, 0.5237], ["O", "9b", 0.1875, 0.8125, 0.0217]], "relaxed_in": "r²SCAN", "starting_structure": "a calculated one from the Materials Project"}, "ground_state": {"method": "r²SCAN", "program": "our DFT code", "energy_above_hull_meV_per_atom": 29, "magnetic_order": "none"}, "notes_on_the_results": {"notes": ["Charges from +1 to −1 were calculated, in a supercell of 81 atoms whose images lie 9.6 Å apart. There, at one mean-value k-point, away from Γ, VASP relaxed twelve defect structures with PBEsol, and then, with r²SCAN, the best at each charge that the defect held. A relaxation stops, often at its first step in the second functional, once it is predicted to gain under 4 meV more in the first or 8 meV in the second, and that gain is counted. One that runs out of steps may have up to 50 meV left. The size correction (after Kumagai and Oba) uses a static permittivity of 8.4 to 8.6 by axis. Of three sites it is on the one that is lowest at a charge of +1, by 0.46 and 0.82 eV in PBEsol. Its other charges were started only there, and on another site its levels may differ. Of the six sites that Al has, only three were calculated.", "VASP then ran DD-RSH-CAM on three of the defect's structures and on the perfect cell, with the atoms held. Those are the states that were stable in r²SCAN or might become so, and the hybrid hasn't tested any other charge. The valence-band top is the perfect cell's highest level, moved by r²SCAN's step from its k-point to the true top, and the gap of 8.5 eV is DD-RSH-CAM's by our DFT code. DD-RSH-CAM's share of exact exchange falls from 100% at short range to 33% at long range, which is the inverse of the crystal's electronic permittivity, and is half way between at 0.3 Å.", "As the Fermi level rises through the gap, the defect's charge goes from +1 to 0. (+1/0) lies 8.14 eV above the valence-band top and 0.36 eV below the conduction-band bottom. No negative state was found to be stable in the gap (but no starting structure put a second electron into the first one's distortion).", "Counting from the valence-band top, the study from r²SCAN's energies, in HSE06's gap of 6.4 eV, has (+1/0) at 6.12 eV. That puts (+1/0) 0.28 eV below HSE06's conduction-band bottom. That study's energy at a charge of 0 isn't plain r²SCAN's, whose self-interaction tends to spread a carrier. The trapped electron's energy is taken from its orbital, as calculated in the same structure without that carrier. Not all of that study's levels are settled.", "At a charge of +1, it has 6 O at 1.76 to 1.84 Å, where Al had 6 O at 1.85 to 1.93 Å. At a charge of 0, with one unpaired electron and 40% of the atoms' spin on one Al, it has 6 O at 1.75 to 1.85 Å, where Al had 6 O at 1.85 to 1.93 Å."]}, "run_times": {"this_property": ["Our DFT code, r²SCAN DFPT permittivity and Born charges with their ground state (27 atoms, 32 k-points, further k-points of its own for the field's response): 16 s on 16 vCPUs (AMD EPYC).", "Our DFT code, RPA@r²SCAN dielectric matrix at one q-point with its ground state (27 atoms, 4 k-points, 1,045 empty bands, 150 eV screening cutoff): 22 s on 16 vCPUs (AMD EPYC).", "Our DFT code, DD-RSH-CAM single point (27 atoms, 25 k-points): 37 s on 16 vCPUs (AMD EPYC).", "Our DFT code, DD-RSH-CAM's screened stand-in single point with band energies (27 atoms, 25 k-points, bands at 1 k-point): 44 s on 16 vCPUs (AMD EPYC).", "Our DFT code, r²SCAN single point (27 atoms, 32 k-points): 10 s on 4 vCPUs (Intel Xeon Platinum 8488C).", "Our DFT code, HSE06 single point with band energies (27 atoms, 25 k-points, bands at 1 k-point): 41 s on 16 vCPUs (AMD EPYC).", "Our DFT code, r²SCAN single point with band energies (27 atoms, 108 k-points, bands at 4 k-points): 18 s on 4 vCPUs (AMD EPYC).", "Our DFT code, r²SCAN DFPT Γ-point phonons, permittivity and Born charges with their ground state (27 atoms, 32 k-points, further k-points of its own for the field's response): 43 s on 16 vCPUs (AMD EPYC).", "pydefect, finite-size charge corrections, 17 runs: 2 to 3 s each on 4 vCPUs, summing to 39 s.", "Its runs, timed or not, include those on the perfect crystal, and the semilocal search for the defect's structures."]}}